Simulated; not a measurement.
{"material": "amorphous Nb₀.₈Si₀.₂O₂.₄ on 4H-SiC", "family": "amorphous insulators on GaN and silicon carbide", "design": {"channel": "4H-SiC", "host": "Nb", "guest": "Si", "share": 0.2, "nitrogen": 0}, "what": "one periodic stack of amorphous Nb₀.₈Si₀.₂O₂.₄ and 4H-SiC(0001), with two interfaces", "formula": "Nb24C120H24O84Si126", "method": "Quenched from the melt with the learned potential PET-MAD, and partly relaxed in r²SCAN with the channel's inner planes held. The barriers use this stack's line-up, HSE06 edges for the channel, and dielectric-dependent PBE0 edges for the vibrating glass. The channel is two mirrored halves, whose backs are capped with hydrogen and face each other across a gap.", "check_against_measurements": {"summary": "Barriers for holes were compared with 18 photoemission values from three groups, mostly of simple oxides on GaN. A change of insulator within one group's values was 0.63 eV off, against 1.03 eV for predicting no change, but among the metal oxides alone it was hardly better than predicting no change. Barriers for electrons failed the same check (1.6 eV off, no better than no change), and oxynitrides, the interface's own dipole and the other properties are unchecked.", "properties": {"barrier for holes": {"bar": "missed, with an error in a change of 0.63 eV, where 0.5 was allowed and predicting no change gives 1.03", "least_change_taken_as_resolved": "0.65 eV"}}, "failed": {"barrier for electrons": "an error in a change of 1.63 eV, against a bar of 0.50 and 1.60 for predicting no change"}}, "known_limit": "Against 12 measured cases on GaN and SiC, ten of this method's conduction edges were within about 0.8 eV, as often high as low. MgO's was about 3 eV too low, and that of an oxide of Al and Ti 1.5 eV too high. So a change in the barrier for electrons between insulators was no better than predicting none.", "caveats": ["By our own rule, a cell is partly crystallised if its cations' strongest Bragg peak is over half a perfect crystal's. Glassy ones have 0.15 to 0.4 of it, and some lie between.", "The hybrid's gaps of these glasses can miss those of real films by about 2 eV either way. Silica's is 9.9 eV against a measured 8.9 (Afanas'ev and Stesmans, 2000), and MgO's barriers on GaN are 2.3 eV for holes and 0.1 for electrons, against a measured 1.2 and 2.8 (Supardan and colleagues, 2019)."], "quench_ps": 13.8, "partly_crystallised": false, "strongest_bragg_peak_of_the_cations": 0.399, "barriers_ev": {"electrons": -0.51, "holes": 3.068}, "r2scan_gap_at_one_k_point_ev": 1.808, "largest_force_left_ev_angstrom": 0.081, "structure_from_learned_potential": {"lattice_angstrom": [[9.228, 5.328, 0.0], [-9.228, 5.328, 0.0], [0.0, 0.0, 49.501]], "sites_fractional": [["Si", 0.0011, 0.5077, 0.5553], ["Si", 0.1686, 0.8367, 0.5521], ["Si", 1.0, 0.0026, 0.5526], ["Si", 0.1655, 0.3322, 0.554], ["Si", 0.3331, 0.6656, 0.5526], ["Si", 0.3353, 0.1685, 0.5533], ["Si", 0.4931, 0.4989, 0.5554], ["Si", 0.6657, 0.8381, 0.5548], ["Si", 0.5019, 0.0019, 0.5536], ["Si", 0.6643, 0.3341, 0.5538], ["Si", 0.8359, 0.6705, 0.5547], ["Si", 0.8327, 0.1672, 0.555], ["C", 0.1669, 0.6681, 0.5405], ["C", 0.3356, 0.0022, 0.5407], ["C", 0.1678, 0.1683, 0.5408], ["C", 0.3304, 0.4978, 0.5403], ["C", 0.4996, 0.8346, 0.5409], ["C", 0.4997, 0.3369, 0.541], ["C", 0.6653, 0.6678, 0.5436], ["C", 0.8325, 0.0016, 0.5408], ["C", 0.6679, 0.1687, 0.541], ["C", 0.8328, 0.5021, 0.5418], ["C", 0.9997, 0.8356, 0.5404], ["C", 0.9996, 0.3371, 0.5429], ["Si", 0.1664, 0.6663, 0.5027], ["Si", 0.334, 0.0004, 0.5027], ["Si", 0.1671, 0.1673, 0.5027], ["Si", 0.3327, 0.499, 0.5027], ["Si", 0.5001, 0.8338, 0.5029], ["Si", 0.4999, 0.3344, 0.503], ["Si", 0.6663, 0.6667, 0.5039], ["Si", 0.8327, 0.0001, 0.5029], ["Si", 0.6671, 0.167, 0.503], ["Si", 0.8333, 0.5002, 0.5033], ["Si", 0.9995, 0.8335, 0.5026], ["Si", 0.9998, 0.3344, 0.5036], ["C", 0.1667, 0.5, 0.4901], ["C", 0.3333, 0.8333, 0.4901], ["C", 0.1667, 1.0, 0.4901], ["C", 0.3333, 0.3333, 0.4901], ["C", 0.5, 0.6667, 0.4901], ["C", 0.5, 0.1667, 0.4901], ["C", 0.6667, 0.5, 0.4901], ["C", 0.8333, 0.8333, 0.4901], ["C", 0.6667, 1.0, 0.4901], ["C", 0.8333, 0.3333, 0.4901], ["C", 0.0, 0.6667, 0.4901], ["C", 0.0, 0.1667, 0.4901], ["Si", 0.1667, 0.5, 0.4519], ["Si", 0.3333, 0.8333, 0.4519], ["Si", 0.1667, 1.0, 0.4519], ["Si", 0.3333, 0.3333, 0.4519], ["Si", 0.5, 0.6667, 0.4519], ["Si", 0.5, 0.1667, 0.4519], ["Si", 0.6667, 0.5, 0.4519], ["Si", 0.8333, 0.8333, 0.4519], ["Si", 0.6667, 1.0, 0.4519], ["Si", 0.8333, 0.3333, 0.4519], ["Si", 0.0, 0.6667, 0.4519], ["Si", 0.0, 0.1667, 0.4519], ["C", 0.1667, 0.6667, 0.4391], ["C", 0.3333, 0.0, 0.4391], ["C", 0.1667, 0.1667, 0.4391], ["C", 0.3333, 0.5, 0.4391], ["C", 0.5, 0.8333, 0.4391], ["C", 0.5, 0.3333, 0.4391], ["C", 0.6667, 0.6667, 0.4391], ["C", 0.8333, 0.0, 0.4391], ["C", 0.6667, 0.1667, 0.4391], ["C", 0.8333, 0.5, 0.4391], ["C", 0.0, 0.8333, 0.4391], ["C", 0.0, 0.3333, 0.4391], ["Si", 0.1667, 0.6667, 0.401], ["Si", 0.3333, 0.0, 0.401], ["Si", 0.1667, 0.1667, 0.401], ["Si", 0.3333, 0.5, 0.401], ["Si", 0.5, 0.8333, 0.401], ["Si", 0.5, 0.3333, 0.401], ["Si", 0.6667, 0.6667, 0.401], ["Si", 0.8333, 0.0, 0.401], ["Si", 0.6667, 0.1667, 0.401], ["Si", 0.8333, 0.5, 0.401], ["Si", 0.0, 0.8333, 0.401], ["Si", 0.0, 0.3333, 0.401], ["C", 1.0, 0.5, 0.3884], ["C", 0.1667, 0.8333, 0.3884], ["C", 0.0, 0.0, 0.3884], ["C", 0.1667, 0.3333, 0.3884], ["C", 0.3333, 0.6667, 0.3884], ["C", 0.3333, 0.1667, 0.3884], ["C", 0.5, 0.5, 0.3884], ["C", 0.6667, 0.8333, 0.3884], ["C", 0.5, 1.0, 0.3884], ["C", 0.6667, 0.3333, 0.3884], ["C", 0.8333, 0.6667, 0.3884], ["C", 0.8333, 0.1667, 0.3884], ["Si", 1.0, 0.5, 0.3502], ["Si", 0.1667, 0.8333, 0.3502], ["Si", 0.0, 0.0, 0.3502], ["Si", 0.1667, 0.3333, 0.3502], ["Si", 0.3333, 0.6667, 0.3502], ["Si", 0.3333, 0.1667, 0.3502], ["Si", 0.5, 0.5, 0.3502], ["Si", 0.6667, 0.8333, 0.3502], ["Si", 0.5, 1.0, 0.3502], ["Si", 0.6667, 0.3333, 0.3502], ["Si", 0.8333, 0.6667, 0.3502], ["Si", 0.8333, 0.1667, 0.3502], ["C", 0.1667, 0.6667, 0.3374], ["C", 0.3333, 0.0, 0.3374], ["C", 0.1667, 0.1667, 0.3374], ["C", 0.3333, 0.5, 0.3374], ["C", 0.5, 0.8333, 0.3374], ["C", 0.5, 0.3333, 0.3374], ["C", 0.6667, 0.6667, 0.3374], ["C", 0.8333, 0.0, 0.3374], ["C", 0.6667, 0.1667, 0.3374], ["C", 0.8333, 0.5, 0.3374], ["C", 0.0, 0.8333, 0.3374], ["C", 0.0, 0.3333, 0.3374], ["H", 0.1667, 0.6667, 0.3158], ["H", 0.3333, 0.0, 0.3158], ["H", 0.1667, 0.1667, 0.3158], ["H", 0.3333, 0.5, 0.3158], ["H", 0.5, 0.8333, 0.3158], ["H", 0.5, 0.3333, 0.3158], ["H", 0.6667, 0.6667, 0.3158], ["H", 0.8333, 0.0, 0.3158], ["H", 0.6667, 0.1667, 0.3158], ["H", 0.8333, 0.5, 0.3158], ["H", 0.0, 0.8333, 0.3158], ["H", 0.0, 0.3333, 0.3158], ["Si", 0.0044, 0.5104, 0.9996], ["Si", 0.1702, 0.8389, 0.0004], ["Si", 0.0005, 0.0078, 0.9997], ["Si", 0.1718, 0.3414, 0.001], ["Si", 0.3339, 0.671, 0.0001], ["Si", 0.3335, 0.168, 0.0004], ["Si", 0.5016, 0.5066, 0.0001], ["Si", 0.6699, 0.8365, 0.9992], ["Si", 0.502, 0.0076, 0.9999], ["Si", 0.6717, 0.337, 0.9996], ["Si", 0.83, 0.6686, 0.999], ["Si", 0.8346, 0.1718, 0.0008], ["C", 0.1692, 0.6726, 0.0133], ["C", 0.3348, 0.0033, 0.0136], ["C", 0.1682, 0.1714, 0.0128], ["C", 0.3369, 0.5064, 0.0137], ["C", 0.5027, 0.8387, 0.0115], ["C", 0.5025, 0.3376, 0.0115], ["C", 0.6676, 0.6705, 0.0131], ["C", 0.8336, 0.0042, 0.013], ["C", 0.6686, 0.1709, 0.0133], ["C", 0.8354, 0.5052, 0.0123], ["C", 0.9998, 0.8372, 0.0112], ["C", 0.0021, 0.34, 0.0121], ["Si", 0.1671, 0.6676, 0.051], ["Si", 0.3336, 0.0002, 0.0511], ["Si", 0.1668, 0.1673, 0.0508], ["Si", 0.3342, 0.5013, 0.0511], ["Si", 0.5006, 0.8343, 0.0503], ["Si", 0.5006, 0.3342, 0.0503], ["Si", 0.6668, 0.6673, 0.0508], ["Si", 0.8331, 0.0004, 0.0508], ["Si", 0.6668, 0.1672, 0.051], ["Si", 0.8336, 0.501, 0.0505], ["Si", 0.9997, 0.8338, 0.0502], ["Si", 0.0003, 0.3347, 0.0506], ["C", 0.1667, 0.5, 0.0635], ["C", 0.3333, 0.8333, 0.0635], ["C", 0.1667, 1.0, 0.0635], ["C", 0.3333, 0.3333, 0.0635], ["C", 0.5, 0.6667, 0.0635], ["C", 0.5, 0.1667, 0.0635], ["C", 0.6667, 0.5, 0.0635], ["C", 0.8333, 0.8333, 0.0635], ["C", 0.6667, 1.0, 0.0635], ["C", 0.8333, 0.3333, 0.0635], ["C", 0.0, 0.6667, 0.0635], ["C", 0.0, 0.1667, 0.0635], ["Si", 0.1667, 0.5, 0.1017], ["Si", 0.3333, 0.8333, 0.1017], ["Si", 0.1667, 1.0, 0.1017], ["Si", 0.3333, 0.3333, 0.1017], ["Si", 0.5, 0.6667, 0.1017], ["Si", 0.5, 0.1667, 0.1017], ["Si", 0.6667, 0.5, 0.1017], ["Si", 0.8333, 0.8333, 0.1017], ["Si", 0.6667, 1.0, 0.1017], ["Si", 0.8333, 0.3333, 0.1017], ["Si", 0.0, 0.6667, 0.1017], ["Si", 0.0, 0.1667, 0.1017], ["C", 0.1667, 0.6667, 0.1145], ["C", 0.3333, 0.0, 0.1145], ["C", 0.1667, 0.1667, 0.1145], ["C", 0.3333, 0.5, 0.1145], ["C", 0.5, 0.8333, 0.1145], ["C", 0.5, 0.3333, 0.1145], ["C", 0.6667, 0.6667, 0.1145], ["C", 0.8333, 0.0, 0.1145], ["C", 0.6667, 0.1667, 0.1145], ["C", 0.8333, 0.5, 0.1145], ["C", 0.0, 0.8333, 0.1145], ["C", 0.0, 0.3333, 0.1145], ["Si", 0.1667, 0.6667, 0.1526], ["Si", 0.3333, 0.0, 0.1526], ["Si", 0.1667, 0.1667, 0.1526], ["Si", 0.3333, 0.5, 0.1526], ["Si", 0.5, 0.8333, 0.1526], ["Si", 0.5, 0.3333, 0.1526], ["Si", 0.6667, 0.6667, 0.1526], ["Si", 0.8333, 0.0, 0.1526], ["Si", 0.6667, 0.1667, 0.1526], ["Si", 0.8333, 0.5, 0.1526], ["Si", 0.0, 0.8333, 0.1526], ["Si", 0.0, 0.3333, 0.1526], ["C", 1.0, 0.5, 0.1652], ["C", 0.1667, 0.8333, 0.1652], ["C", 0.0, 0.0, 0.1652], ["C", 0.1667, 0.3333, 0.1652], ["C", 0.3333, 0.6667, 0.1652], ["C", 0.3333, 0.1667, 0.1652], ["C", 0.5, 0.5, 0.1652], ["C", 0.6667, 0.8333, 0.1652], ["C", 0.5, 1.0, 0.1652], ["C", 0.6667, 0.3333, 0.1652], ["C", 0.8333, 0.6667, 0.1652], ["C", 0.8333, 0.1667, 0.1652], ["Si", 1.0, 0.5, 0.2035], ["Si", 0.1667, 0.8333, 0.2035], ["Si", 0.0, 0.0, 0.2035], ["Si", 0.1667, 0.3333, 0.2035], ["Si", 0.3333, 0.6667, 0.2035], ["Si", 0.3333, 0.1667, 0.2035], ["Si", 0.5, 0.5, 0.2035], ["Si", 0.6667, 0.8333, 0.2035], ["Si", 0.5, 1.0, 0.2035], ["Si", 0.6667, 0.3333, 0.2035], ["Si", 0.8333, 0.6667, 0.2035], ["Si", 0.8333, 0.1667, 0.2035], ["C", 0.1667, 0.6667, 0.2162], ["C", 0.3333, 0.0, 0.2162], ["C", 0.1667, 0.1667, 0.2162], ["C", 0.3333, 0.5, 0.2162], ["C", 0.5, 0.8333, 0.2162], ["C", 0.5, 0.3333, 0.2162], ["C", 0.6667, 0.6667, 0.2162], ["C", 0.8333, 0.0, 0.2162], ["C", 0.6667, 0.1667, 0.2162], ["C", 0.8333, 0.5, 0.2162], ["C", 0.0, 0.8333, 0.2162], ["C", 0.0, 0.3333, 0.2162], ["H", 0.1667, 0.6667, 0.2378], ["H", 0.3333, 0.0, 0.2378], ["H", 0.1667, 0.1667, 0.2378], ["H", 0.3333, 0.5, 0.2378], ["H", 0.5, 0.8333, 0.2378], ["H", 0.5, 0.3333, 0.2378], ["H", 0.6667, 0.6667, 0.2378], ["H", 0.8333, 0.0, 0.2378], ["H", 0.6667, 0.1667, 0.2378], ["H", 0.8333, 0.5, 0.2378], ["H", 0.0, 0.8333, 0.2378], ["H", 0.0, 0.3333, 0.2378], ["O", 0.3355, 0.6503, 0.5851], ["O", 0.7495, 0.6118, 0.9059], ["O", 0.8329, 0.1561, 0.5879], ["O", 0.163, 0.3232, 0.588], ["O", 0.0134, 0.3207, 0.7742], ["Nb", 0.0355, 0.1394, 0.6156], ["O", 0.3842, 0.3843, 0.8297], ["O", 0.5029, 0.3104, 0.638], ["O", 0.8302, 0.1714, 0.9674], ["O", 0.6744, 0.8033, 0.7958], ["O", 0.0078, 0.5075, 0.8137], ["O", 0.3353, 0.0109, 0.6296], ["O", 0.4795, 0.7275, 0.6913], ["O", 0.1756, 0.168, 0.8741], ["O", 0.349, 0.1652, 0.586], ["O", 0.6406, 0.3893, 0.8475], ["Si", 0.7397, 0.7426, 0.8191], ["Si", 0.0167, 0.694, 0.5997], ["O", 0.8805, 0.8822, 0.8307], ["O", 0.4343, 0.1967, 0.8004], ["O", 0.1853, 0.8447, 0.967], ["O", 0.8496, 0.0427, 0.6321], ["O", 0.327, 0.149, 0.9679], ["Nb", 0.2655, 0.2103, 0.8088], ["O", 0.5816, 0.8503, 0.7452], ["Si", 0.5852, 0.2261, 0.7856], ["O", 0.5046, 0.6273, 0.9228], ["O", 0.5789, 0.0726, 0.7786], ["Nb", 0.0624, 0.2092, 0.7483], ["O", 0.268, 0.3392, 0.9206], ["Nb", 0.8428, 0.4919, 0.8289], ["O", 0.8472, 0.0691, 0.7544], ["O", 0.0109, 0.1528, 0.6813], ["O", 0.9025, 0.5977, 0.8628], ["O", 0.8134, 0.8608, 0.9223], ["O", 0.8668, 0.6823, 0.5877], ["O", 0.0447, 0.9158, 0.6801], ["Nb", 0.3588, 0.7142, 0.6569], ["O", 0.109, 0.4052, 0.8784], ["O", 0.0446, 0.0502, 0.7264], ["O", 0.0145, 0.6753, 0.9135], ["O", 0.8023, 0.8944, 0.7001], ["O", 0.6617, 0.8591, 0.5876], ["Nb", 0.1458, 0.6773, 0.9391], ["O", 0.1047, 0.2624, 0.8215], ["O", 0.2626, 0.0934, 0.9152], ["O", 0.69, 0.3322, 0.9669], ["O", 0.3377, 0.0955, 0.6797], ["O", 0.0072, 0.5425, 0.5884], ["Si", 0.9073, 0.682, 0.8907], ["O", 0.9751, 0.8531, 0.8812], ["O", 0.7907, 0.6237, 0.8113], ["Nb", 0.4607, 0.2804, 0.6744], ["O", 0.8587, 0.5481, 0.7355], ["Nb", 0.6763, 0.4588, 0.7312], ["O", 0.1618, 0.3327, 0.638], ["O", 0.6443, 0.3184, 0.5865], ["O", 0.1608, 0.0443, 0.8276], ["O", 0.7323, 0.3296, 0.8024], ["O", 0.5882, 0.3134, 0.7582], ["O", 0.1575, 0.8273, 0.585], ["Nb", 0.3228, 0.5005, 0.942], ["O", 0.0197, 0.5414, 0.9669], ["O", 0.2314, 0.6183, 0.6295], ["O", 0.006, 0.0188, 0.5855], ["O", 0.2043, 0.2152, 0.7731], ["O", 0.4608, 0.4907, 0.5882], ["O", 0.992, 0.0256, 0.9671], ["O", 0.1389, 0.3381, 0.7213], ["O", 0.1923, 0.3638, 0.9686], ["Nb", 0.6719, 0.9997, 0.6142], ["O", 0.6254, 0.6619, 0.8446], ["Nb", 0.9614, 0.2978, 0.8107], ["O", 0.8343, 0.3277, 0.9112], ["O", 0.6266, 0.3571, 0.6974], ["Nb", 0.6945, 0.9783, 0.7775], ["Nb", 0.5275, 0.4613, 0.8554], ["O", 0.4428, 0.3539, 0.8868], ["Nb", 0.4977, 0.1747, 0.6105], ["O", 0.6937, 0.0401, 0.9267], ["Nb", 0.352, 0.0308, 0.9408], ["Nb", 0.0098, 0.0056, 0.8576], ["Nb", 0.8643, 0.0368, 0.94], ["Nb", 0.6868, 0.6812, 0.938], ["O", 0.8618, 0.3146, 0.8481], ["O", 0.8977, 0.0863, 0.8664], ["O", 0.4307, 0.5718, 0.6413], ["Si", 0.2837, 0.2347, 0.8992], ["O", 0.201, 0.5545, 0.9234], ["O", 0.8071, 0.1024, 0.8064], ["O", 0.5155, 0.0143, 0.5869], ["O", 0.2642, 0.815, 0.6696], ["O", 0.6414, 0.147, 0.6292], ["O", 0.6854, 0.8349, 0.9662], ["Nb", 0.3172, 0.5072, 0.6113], ["Nb", 0.9326, 0.2752, 0.8821], ["O", 0.6145, 0.6014, 0.7287], ["O", 0.1221, 0.0624, 0.6347], ["Nb", 0.1741, 0.3504, 0.6783], ["O", 0.1959, 0.5267, 0.6796], ["O", 0.3571, 0.3708, 0.6859], ["Si", 0.9789, 0.0019, 0.6959], ["O", 0.8055, 0.6599, 0.966], ["O", 0.3047, 0.8524, 0.9245], ["O", 0.0417, 0.7469, 0.6311], ["O", 0.9764, 0.1739, 0.9162], ["O", 0.5255, 0.8621, 0.6389], ["Nb", 0.1759, 0.9124, 0.6524], ["O", 0.5013, 0.5246, 0.9668], ["Nb", 0.702, 0.2126, 0.938], ["O", 0.5029, 0.0294, 0.967], ["O", 0.526, 0.1682, 0.9226], ["O", 0.3212, 0.6618, 0.9671], ["Nb", 0.6204, 0.7714, 0.7157]]}, "structure_after_r2scan": {"lattice_angstrom": [[9.228, 5.328, 0.0], [-9.228, 5.328, 0.0], [0.0, 0.0, 49.501]], "sites_fractional": [["Si", 0.9998, 0.5034, 0.5548], ["Si", 0.1667, 0.8327, 0.5521], ["Si", 0.9989, 0.9997, 0.5524], ["Si", 0.1641, 0.3285, 0.554], ["Si", 0.3315, 0.6614, 0.5528], ["Si", 0.3335, 0.1646, 0.5531], ["Si", 0.493, 0.496, 0.5548], ["Si", 0.6647, 0.8345, 0.5544], ["Si", 0.4999, 0.9978, 0.553], ["Si", 0.6625, 0.3298, 0.5535], ["Si", 0.8352, 0.667, 0.5546], ["Si", 0.8294, 0.1635, 0.5542], ["C", 0.1663, 0.6651, 0.5405], ["C", 0.3336, 0.9985, 0.5407], ["C", 0.1669, 0.1654, 0.5408], ["C", 0.3292, 0.4947, 0.5403], ["C", 0.498, 0.8307, 0.5409], ["C", 0.4984, 0.3336, 0.541], ["C", 0.6651, 0.6652, 0.5434], ["C", 0.8316, 0.9988, 0.5407], ["C", 0.6656, 0.1654, 0.5406], ["C", 0.831, 0.4982, 0.5418], ["C", 0.9987, 0.8331, 0.5404], ["C", 0.9982, 0.3334, 0.543], ["Si", 0.1665, 0.6659, 0.5027], ["Si", 0.3335, 0.9996, 0.5026], ["Si", 0.1671, 0.1669, 0.5027], ["Si", 0.3323, 0.4984, 0.5027], ["Si", 0.4997, 0.833, 0.5028], ["Si", 0.4996, 0.3337, 0.5029], ["Si", 0.6665, 0.6663, 0.5037], ["Si", 0.8325, 0.9996, 0.5028], ["Si", 0.6666, 0.1664, 0.5028], ["Si", 0.8328, 0.4995, 0.5032], ["Si", 0.9993, 0.8331, 0.5026], ["Si", 0.9997, 0.3338, 0.5035], ["C", 0.1667, 0.5, 0.4901], ["C", 0.3333, 0.8333, 0.4901], ["C", 0.1667, 1.0, 0.4901], ["C", 0.3333, 0.3333, 0.4901], ["C", 0.5, 0.6667, 0.4901], ["C", 0.5, 0.1667, 0.4901], ["C", 0.6667, 0.5, 0.4901], ["C", 0.8333, 0.8333, 0.4901], ["C", 0.6667, 1.0, 0.4901], ["C", 0.8333, 0.3333, 0.4901], ["C", 0.0, 0.6667, 0.4901], ["C", 0.0, 0.1667, 0.4901], ["Si", 0.1667, 0.5, 0.4519], ["Si", 0.3333, 0.8333, 0.4519], ["Si", 0.1667, 1.0, 0.4519], ["Si", 0.3333, 0.3333, 0.4519], ["Si", 0.5, 0.6667, 0.4519], ["Si", 0.5, 0.1667, 0.4519], ["Si", 0.6667, 0.5, 0.4519], ["Si", 0.8333, 0.8333, 0.4519], ["Si", 0.6667, 1.0, 0.4519], ["Si", 0.8333, 0.3333, 0.4519], ["Si", 0.0, 0.6667, 0.4519], ["Si", 0.0, 0.1667, 0.4519], ["C", 0.1667, 0.6667, 0.4391], ["C", 0.3333, 0.0, 0.4391], ["C", 0.1667, 0.1667, 0.4391], ["C", 0.3333, 0.5, 0.4391], ["C", 0.5, 0.8333, 0.4391], ["C", 0.5, 0.3333, 0.4391], ["C", 0.6667, 0.6667, 0.4391], ["C", 0.8333, 0.0, 0.4391], ["C", 0.6667, 0.1667, 0.4391], ["C", 0.8333, 0.5, 0.4391], ["C", 0.0, 0.8333, 0.4391], ["C", 0.0, 0.3333, 0.4391], ["Si", 0.1667, 0.6667, 0.401], ["Si", 0.3333, 0.0, 0.401], ["Si", 0.1667, 0.1667, 0.401], ["Si", 0.3333, 0.5, 0.401], ["Si", 0.5, 0.8333, 0.401], ["Si", 0.5, 0.3333, 0.401], ["Si", 0.6667, 0.6667, 0.401], ["Si", 0.8333, 0.0, 0.401], ["Si", 0.6667, 0.1667, 0.401], ["Si", 0.8333, 0.5, 0.401], ["Si", 0.0, 0.8333, 0.401], ["Si", 0.0, 0.3333, 0.401], ["C", 1.0, 0.5, 0.3884], ["C", 0.1667, 0.8333, 0.3884], ["C", 0.0, 0.0, 0.3884], ["C", 0.1667, 0.3333, 0.3884], ["C", 0.3333, 0.6667, 0.3884], ["C", 0.3333, 0.1667, 0.3884], ["C", 0.5, 0.5, 0.3884], ["C", 0.6667, 0.8333, 0.3884], ["C", 0.5, 1.0, 0.3884], ["C", 0.6667, 0.3333, 0.3884], ["C", 0.8333, 0.6667, 0.3884], ["C", 0.8333, 0.1667, 0.3884], ["Si", 1.0, 0.5, 0.3502], ["Si", 0.1667, 0.8333, 0.3502], ["Si", 0.0, 0.0, 0.3502], ["Si", 0.1667, 0.3333, 0.3502], ["Si", 0.3333, 0.6667, 0.3502], ["Si", 0.3333, 0.1667, 0.3502], ["Si", 0.5, 0.5, 0.3502], ["Si", 0.6667, 0.8333, 0.3502], ["Si", 0.5, 1.0, 0.3502], ["Si", 0.6667, 0.3333, 0.3502], ["Si", 0.8333, 0.6667, 0.3502], ["Si", 0.8333, 0.1667, 0.3502], ["C", 0.1667, 0.6667, 0.3374], ["C", 0.3333, 0.0, 0.3374], ["C", 0.1667, 0.1667, 0.3374], ["C", 0.3333, 0.5, 0.3374], ["C", 0.5, 0.8333, 0.3374], ["C", 0.5, 0.3333, 0.3374], ["C", 0.6667, 0.6667, 0.3374], ["C", 0.8333, 0.0, 0.3374], ["C", 0.6667, 0.1667, 0.3374], ["C", 0.8333, 0.5, 0.3374], ["C", 0.0, 0.8333, 0.3374], ["C", 0.0, 0.3333, 0.3374], ["H", 0.1667, 0.6667, 0.3158], ["H", 0.3333, 0.0, 0.3158], ["H", 0.1667, 0.1667, 0.3158], ["H", 0.3333, 0.5, 0.3158], ["H", 0.5, 0.8333, 0.3158], ["H", 0.5, 0.3333, 0.3158], ["H", 0.6667, 0.6667, 0.3158], ["H", 0.8333, 0.0, 0.3158], ["H", 0.6667, 0.1667, 0.3158], ["H", 0.8333, 0.5, 0.3158], ["H", 0.0, 0.8333, 0.3158], ["H", 0.0, 0.3333, 0.3158], ["Si", 0.0034, 0.5061, 0.9998], ["Si", 0.1695, 0.8352, 0.0004], ["Si", 0.9998, 0.0038, 0.9999], ["Si", 0.171, 0.3369, 0.0009], ["Si", 0.3328, 0.6666, 0.9998], ["Si", 0.3325, 0.1641, 0.0004], ["Si", 0.5007, 0.5022, 0.0002], ["Si", 0.669, 0.8324, 0.9992], ["Si", 0.5021, 0.0041, 0.0001], ["Si", 0.6711, 0.3332, 0.9995], ["Si", 0.8293, 0.6643, 0.9992], ["Si", 0.8339, 0.1677, 0.0007], ["C", 0.1689, 0.6693, 0.0132], ["C", 0.3345, 0.0001, 0.0135], ["C", 0.1676, 0.1679, 0.0127], ["C", 0.336, 0.5029, 0.0134], ["C", 0.5017, 0.8348, 0.0112], ["C", 0.502, 0.334, 0.0113], ["C", 0.6668, 0.667, 0.0129], ["C", 0.8328, 0.0005, 0.0129], ["C", 0.6683, 0.1677, 0.0132], ["C", 0.8347, 0.5016, 0.0122], ["C", 0.9994, 0.8339, 0.0111], ["C", 0.0016, 0.3363, 0.0119], ["Si", 0.1672, 0.6671, 0.051], ["Si", 0.3335, 0.9997, 0.0511], ["Si", 0.1667, 0.1666, 0.0508], ["Si", 0.3341, 0.5008, 0.0511], ["Si", 0.5003, 0.8335, 0.0503], ["Si", 0.5005, 0.3335, 0.0503], ["Si", 0.6666, 0.6667, 0.0508], ["Si", 0.8328, 0.9997, 0.0508], ["Si", 0.6668, 0.1667, 0.051], ["Si", 0.8334, 0.5002, 0.0506], ["Si", 0.9996, 0.8331, 0.0503], ["Si", 0.0001, 0.334, 0.0506], ["C", 0.1667, 0.5, 0.0635], ["C", 0.3333, 0.8333, 0.0635], ["C", 0.1667, 1.0, 0.0635], ["C", 0.3333, 0.3333, 0.0635], ["C", 0.5, 0.6667, 0.0635], ["C", 0.5, 0.1667, 0.0635], ["C", 0.6667, 0.5, 0.0635], ["C", 0.8333, 0.8333, 0.0635], ["C", 0.6667, 1.0, 0.0635], ["C", 0.8333, 0.3333, 0.0635], ["C", 0.0, 0.6667, 0.0635], ["C", 0.0, 0.1667, 0.0635], ["Si", 0.1667, 0.5, 0.1017], ["Si", 0.3333, 0.8333, 0.1017], ["Si", 0.1667, 1.0, 0.1017], ["Si", 0.3333, 0.3333, 0.1017], ["Si", 0.5, 0.6667, 0.1017], ["Si", 0.5, 0.1667, 0.1017], ["Si", 0.6667, 0.5, 0.1017], ["Si", 0.8333, 0.8333, 0.1017], ["Si", 0.6667, 1.0, 0.1017], ["Si", 0.8333, 0.3333, 0.1017], ["Si", 0.0, 0.6667, 0.1017], ["Si", 0.0, 0.1667, 0.1017], ["C", 0.1667, 0.6667, 0.1145], ["C", 0.3333, 0.0, 0.1145], ["C", 0.1667, 0.1667, 0.1145], ["C", 0.3333, 0.5, 0.1145], ["C", 0.5, 0.8333, 0.1145], ["C", 0.5, 0.3333, 0.1145], ["C", 0.6667, 0.6667, 0.1145], ["C", 0.8333, 0.0, 0.1145], ["C", 0.6667, 0.1667, 0.1145], ["C", 0.8333, 0.5, 0.1145], ["C", 0.0, 0.8333, 0.1145], ["C", 0.0, 0.3333, 0.1145], ["Si", 0.1667, 0.6667, 0.1526], ["Si", 0.3333, 0.0, 0.1526], ["Si", 0.1667, 0.1667, 0.1526], ["Si", 0.3333, 0.5, 0.1526], ["Si", 0.5, 0.8333, 0.1526], ["Si", 0.5, 0.3333, 0.1526], ["Si", 0.6667, 0.6667, 0.1526], ["Si", 0.8333, 0.0, 0.1526], ["Si", 0.6667, 0.1667, 0.1526], ["Si", 0.8333, 0.5, 0.1526], ["Si", 0.0, 0.8333, 0.1526], ["Si", 0.0, 0.3333, 0.1526], ["C", 1.0, 0.5, 0.1652], ["C", 0.1667, 0.8333, 0.1652], ["C", 0.0, 0.0, 0.1652], ["C", 0.1667, 0.3333, 0.1652], ["C", 0.3333, 0.6667, 0.1652], ["C", 0.3333, 0.1667, 0.1652], ["C", 0.5, 0.5, 0.1652], ["C", 0.6667, 0.8333, 0.1652], ["C", 0.5, 1.0, 0.1652], ["C", 0.6667, 0.3333, 0.1652], ["C", 0.8333, 0.6667, 0.1652], ["C", 0.8333, 0.1667, 0.1652], ["Si", 1.0, 0.5, 0.2035], ["Si", 0.1667, 0.8333, 0.2035], ["Si", 0.0, 0.0, 0.2035], ["Si", 0.1667, 0.3333, 0.2035], ["Si", 0.3333, 0.6667, 0.2035], ["Si", 0.3333, 0.1667, 0.2035], ["Si", 0.5, 0.5, 0.2035], ["Si", 0.6667, 0.8333, 0.2035], ["Si", 0.5, 1.0, 0.2035], ["Si", 0.6667, 0.3333, 0.2035], ["Si", 0.8333, 0.6667, 0.2035], ["Si", 0.8333, 0.1667, 0.2035], ["C", 0.1667, 0.6667, 0.2162], ["C", 0.3333, 0.0, 0.2162], ["C", 0.1667, 0.1667, 0.2162], ["C", 0.3333, 0.5, 0.2162], ["C", 0.5, 0.8333, 0.2162], ["C", 0.5, 0.3333, 0.2162], ["C", 0.6667, 0.6667, 0.2162], ["C", 0.8333, 0.0, 0.2162], ["C", 0.6667, 0.1667, 0.2162], ["C", 0.8333, 0.5, 0.2162], ["C", 0.0, 0.8333, 0.2162], ["C", 0.0, 0.3333, 0.2162], ["H", 0.1667, 0.6667, 0.2378], ["H", 0.3333, 0.0, 0.2378], ["H", 0.1667, 0.1667, 0.2378], ["H", 0.3333, 0.5, 0.2378], ["H", 0.5, 0.8333, 0.2378], ["H", 0.5, 0.3333, 0.2378], ["H", 0.6667, 0.6667, 0.2378], ["H", 0.8333, 0.0, 0.2378], ["H", 0.6667, 0.1667, 0.2378], ["H", 0.8333, 0.5, 0.2378], ["H", 0.0, 0.8333, 0.2378], ["H", 0.0, 0.3333, 0.2378], ["O", 0.3327, 0.6415, 0.5853], ["O", 0.7459, 0.5929, 0.9069], ["O", 0.8186, 0.149, 0.5871], ["O", 0.1627, 0.317, 0.5883], ["O", 0.0072, 0.2864, 0.7755], ["Nb", 0.0443, 0.127, 0.617], ["O", 0.3895, 0.3568, 0.8299], ["O", 0.4952, 0.2904, 0.6383], ["O", 0.8276, 0.1624, 0.9672], ["O", 0.6745, 0.77, 0.7972], ["O", 0.0058, 0.4765, 0.8149], ["O", 0.3327, 0.9918, 0.6289], ["O", 0.4889, 0.7036, 0.6912], ["O", 0.1726, 0.1483, 0.8743], ["O", 0.345, 0.1578, 0.586], ["O", 0.6373, 0.3539, 0.8482], ["Si", 0.7435, 0.7131, 0.8206], ["Si", 0.0149, 0.6849, 0.5995], ["O", 0.887, 0.8565, 0.8304], ["O", 0.4353, 0.1637, 0.8], ["O", 0.1854, 0.8384, 0.9669], ["O", 0.8538, 0.0389, 0.6315], ["O", 0.3256, 0.1422, 0.9678], ["Nb", 0.2709, 0.1824, 0.8095], ["O", 0.5887, 0.8152, 0.7461], ["Si", 0.5881, 0.1947, 0.7858], ["O", 0.5027, 0.6137, 0.9223], ["O", 0.5829, 0.0412, 0.7789], ["Nb", 0.0625, 0.1797, 0.7494], ["O", 0.2669, 0.3273, 0.9198], ["Nb", 0.8416, 0.4602, 0.8306], ["O", 0.85, 0.0345, 0.7561], ["O", 0.015, 0.1281, 0.6811], ["O", 0.896, 0.5703, 0.8641], ["O", 0.81, 0.847, 0.9221], ["O", 0.8661, 0.6762, 0.5876], ["O", 0.0474, 0.8903, 0.6804], ["Nb", 0.3733, 0.6996, 0.6569], ["O", 0.0998, 0.3823, 0.8781], ["O", 0.0493, 0.0263, 0.7267], ["O", 0.0146, 0.6582, 0.914], ["O", 0.8068, 0.8717, 0.7005], ["O", 0.6615, 0.8534, 0.5873], ["Nb", 0.1492, 0.666, 0.9397], ["O", 0.1061, 0.2333, 0.8219], ["O", 0.2543, 0.074, 0.9159], ["O", 0.6892, 0.3258, 0.9667], ["O", 0.3365, 0.0745, 0.6791], ["O", 0.0059, 0.5349, 0.588], ["Si", 0.9031, 0.6592, 0.8918], ["O", 0.9704, 0.8291, 0.8817], ["O", 0.7894, 0.5913, 0.8122], ["Nb", 0.4623, 0.2595, 0.6748], ["O", 0.8702, 0.5009, 0.7336], ["Nb", 0.688, 0.4251, 0.7308], ["O", 0.1709, 0.3147, 0.639], ["O", 0.6394, 0.3083, 0.5864], ["O", 0.166, 0.0203, 0.8287], ["O", 0.733, 0.2992, 0.8029], ["O", 0.5952, 0.2812, 0.7579], ["O", 0.1538, 0.8207, 0.5849], ["Nb", 0.3211, 0.4882, 0.9418], ["O", 0.0187, 0.5335, 0.9669], ["O", 0.2366, 0.6037, 0.6303], ["O", 0.0039, 0.0151, 0.5854], ["O", 0.206, 0.1884, 0.7738], ["O", 0.4623, 0.4849, 0.5876], ["O", 0.9892, 0.0166, 0.9671], ["O", 0.1333, 0.3096, 0.7223], ["O", 0.1913, 0.3548, 0.9683], ["Nb", 0.6782, 0.998, 0.6133], ["O", 0.6307, 0.6345, 0.8462], ["Nb", 0.9607, 0.2667, 0.8123], ["O", 0.8322, 0.3124, 0.9112], ["O", 0.629, 0.3243, 0.6971], ["Nb", 0.6957, 0.944, 0.7791], ["Nb", 0.5309, 0.4331, 0.8564], ["O", 0.4405, 0.326, 0.8873], ["Nb", 0.4934, 0.1615, 0.6096], ["O", 0.6902, 0.0287, 0.9267], ["Nb", 0.3487, 0.0185, 0.9418], ["Nb", 0.0074, 0.9827, 0.8584], ["Nb", 0.8571, 0.0206, 0.9407], ["Nb", 0.6838, 0.669, 0.9385], ["O", 0.8555, 0.2818, 0.8483], ["O", 0.8931, 0.0602, 0.8665], ["O", 0.4364, 0.5584, 0.6409], ["Si", 0.2787, 0.2155, 0.8997], ["O", 0.1994, 0.5411, 0.9227], ["O", 0.8084, 0.0695, 0.8074], ["O", 0.5103, 0.0061, 0.5865], ["O", 0.2698, 0.7942, 0.6697], ["O", 0.6381, 0.1365, 0.6292], ["O", 0.6837, 0.8277, 0.9659], ["Nb", 0.3187, 0.4965, 0.6108], ["Nb", 0.9268, 0.2498, 0.8838], ["O", 0.6353, 0.575, 0.7273], ["O", 0.1192, 0.0374, 0.6349], ["Nb", 0.1768, 0.3298, 0.6797], ["O", 0.1979, 0.5043, 0.68], ["O", 0.3623, 0.3537, 0.6867], ["Si", 0.9835, 0.9785, 0.6961], ["O", 0.804, 0.6519, 0.9661], ["O", 0.306, 0.8416, 0.9248], ["O", 0.0419, 0.727, 0.6313], ["O", 0.9735, 0.155, 0.9161], ["O", 0.5285, 0.8505, 0.6383], ["Nb", 0.181, 0.889, 0.6529], ["O", 0.4998, 0.5164, 0.9667], ["Nb", 0.6975, 0.2015, 0.9385], ["O", 0.5044, 0.0237, 0.967], ["O", 0.522, 0.1569, 0.9228], ["O", 0.3191, 0.6533, 0.9665], ["Nb", 0.6279, 0.7414, 0.716]]}, "definitions": "The barrier for holes is the channel's valence edge less the insulator's, and that for electrons is the insulator's conduction edge less the channel's. By our own rule, the glass's valence edge passes over one filled level for every 20 anions, which in oxides usually puts it 0.2 to 0.7 eV under the highest, and with nitrogen can put it further. Its conduction edge passes over up to as many empty levels that are spread over fewer than ten atoms.", "run_times": ["r²SCAN and HSE06 on the channel's crystal (8 atoms): 8 s on 16 vCPUs (Intel Xeon).", "melt, quench and vibrations of the glass with PET-MAD, 6 runs (102 atoms): 1,927 to 2,257 s each on 4 vCPUs (AMD EPYC).", "r²SCAN relaxation of the glass in the DFT code, 6 runs (102 atoms): 293 to 1,144 s each on 16 vCPUs (AMD EPYC, Intel Xeon).", "levels of the glass in the DFT code, once with HSE06 and twice with dielectric-dependent PBE0, 6 runs (102 atoms): 356 to 1,213 s each on 16 vCPUs (AMD EPYC, Intel Xeon).", "melt and quench of the insulator on the channel with PET-MAD, 10 runs (282 atoms): 1,408 to 6,523 s each on 16 vCPUs (AMD EPYC).", "r²SCAN relaxation of the stack in the DFT code, 10 runs (378 atoms): 264 to 439 s each on 16 vCPUs (AMD EPYC, Intel Xeon)."]}